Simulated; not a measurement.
{"formula": "CaAg2GeS4", "space_group": "I-42m", "property": "elastic stiffness", "method": {"name": "r²SCAN, from the stresses under small strains with the atoms relaxed, at 0 K", "program": "dft", "known_error": "In our tests of r²SCAN on semiconductors and insulators without moments, the bulk modulus was typically 6% from the measured one (167 crystals), and the shear modulus 4%, mostly too high (57). The strained cells have tetrahedra with Blöchl's correction."}, "notes": ["The remaining notes are on the crystal's structure and ground state.", "r²SCAN puts Cu's and Ag's filled d levels too high, so such a compound's gap is typically 0.6 to 1.1 eV too narrow, and can close."], "caution": "Some of these results are doubtful; see the notes after them.", "structure": {"cell": {"a": 6.976, "c": 7.118}, "sites": [["Ag", "4d", 0, 0.5, 0.25], ["Ca", "2a", 0, 0, 0], ["Ge", "2b", 0, 0, 0.5], ["S", "8i", 0.1832, 0.1832, 0.3193]], "relaxed_in": "r²SCAN", "starting_structure": "a calculated one from the Open Quantum Materials Database"}, "values": {"bulk_modulus_GPa": null, "shear_modulus_GPa": null, "young_modulus_GPa": null, "poisson_ratio": null, "elastically_stable": null, "elastic_constants_GPa": null, "density_g_per_cm3": 4.38}, "ground_state": {"method": "r²SCAN", "program": "dft", "energy_above_hull_meV_per_atom": 37, "magnetic_order": "none"}, "notes_on_the_results": {"notes": ["A strain of about 1% moves atoms by up to 0.28 Å, too far for the stresses to be taken as linear in it, so there are no reliable elastic constants. The crystal is very soft along that motion, or unstable. Atoms of the site Ag move furthest, one of them roughly along c, under the strain ε₂ = −1%, ε₅ = +1.5% (x along a and y in the plane of a and b).", "A linear fit to the stresses all the same gives, in GPa, C₁₁ = 27.6, C₁₂ = 100, C₁₃ = 35.0, C₃₃ = 70.7, C₄₄ = 11.7, C₆₆ = 9.8 (atoms relaxed under strains of about 1%, x along a and y in the plane of a and b). By those the crystal would be mechanically unstable, but such a fit can't show that it is. These numbers may be far off, and don't count as results."]}, "run_times": {"this_property": ["r²SCAN relaxation in a fixed cell for the elastic constants, 4 runs (8 atoms, 11×11×11 k-mesh): from 23 s (4 steps) to 63 s (9 steps) on 16 vCPUs (AMD EPYC), summing to 2.9 min."]}}